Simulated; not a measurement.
{"formula": "Ga4GeSb2Se", "space_group": "I-42m", "property": "Seebeck coefficient against doping and temperature", "of": {"carriers": "electrons"}, "method": {"name": "Boltzmann equation at a constant relaxation time, on r²SCAN's bands with spin–orbit coupling and without rVV10", "program": "The DFT code and BoltzTraP2 26.3.1", "known_error": "In our tests on 18 doped crystals with gaps under 1 eV in r²SCAN, it missed 76 measured coefficients by 24 μV/K in the median, and nine in ten by under 100."}, "notes": ["BoltzTraP2 interpolated the bands from 185 k-points that symmetry leaves distinct, and misses further points near the edges by about 1 meV.", "The undoped values hang on the gap, and the coefficient above all on the assumption that electrons and holes have the same relaxation time. At 300 K they hold only for a perfect crystal, since a real one's defects can outnumber so few carriers.", "Each mass is that of one parabolic band with as many electrons and the same conductivity or Seebeck coefficient. Those are of the electrons alone, and count the undoped crystal's own among them.", "The values without an axis are for grains of all orientations side by side.", "While one sign of carrier conducts, the coefficient depends on how the relaxation time changes with energy, and not on its length. The second set of values has scattering in proportion to the density of states, which in doped crystals missed measurements by more, nearly always falling short, and sometimes had the wrong sign.", "Doping only moves the Fermi level in the static crystal's bands, which is crude at 10²¹ per cm³. Phonon drag and polarons are left out, and whether the crystal can be so doped or so heated isn't calculated.", "The remaining notes are on the crystal's structure and ground state.", "The ground state's two gaps alone don't show whether spin–orbit coupling has inverted the bands.", "With spin–orbit coupling a gap in r²SCAN+rVV10 is usually too narrow, unless the bands are inverted, so it needn't be nearer the real one than the gap without."], "caution": "Some of these results are doubtful; see the notes after them.", "structure": {"cell": {"a": 5.921, "c": 11.854}, "sites": [["Ga", "8i", 0.2395, 0.2395, 0.1182], ["Ge", "2a", 0, 0, 0], ["Sb", "4d", 0, 0.5, 0.25], ["Se", "2b", 0, 0, 0.5]], "relaxed_in": "r²SCAN+rVV10", "starting_structure": "a calculated one from the Alexandria database"}, "values": {"net_doping_per_cm3": [1e+18, 1e+19, 1e+20, 1e+21], "seebeck_coefficient_microvolt_per_K": {"300 K": [-255, -130, -44, null], "600 K": [-245, -212, -88, null], "900 K": [-141, -212, -129, null]}, "seebeck_coefficient_with_scattering_by_density_of_states_microvolt_per_K": {"300 K": [-68, -21, -12, null], "600 K": [-161, -70, -28, null], "900 K": [-139, -114, -45, null]}, "seebeck_coefficient_by_axis_microvolt_per_K": {"a": {"300 K": [-253, -130, -45, null], "600 K": [-244, -213, -90, null], "900 K": [-142, -214, -132, null]}, "c": {"300 K": [-258, -129, -42, null], "600 K": [-246, -210, -84, null], "900 K": [-140, -208, -123, null]}}, "conductivity_over_relaxation_time_1e18_per_ohm_m_s": {"300 K": [0.3, 2.2, 15, null], "600 K": [0.4, 2.0, 15, null], "900 K": [1.4, 2.2, 14, null]}, "conductivity_over_relaxation_time_by_axis_1e18_per_ohm_m_s": {"a": {"300 K": [0.3, 2.2, 15, null], "600 K": [0.4, 2.0, 15, null], "900 K": [1.4, 2.3, 14, null]}, "c": {"300 K": [0.3, 2.2, 15, null], "600 K": [0.4, 2.0, 14, null], "900 K": [1.4, 2.2, 13, null]}}, "undoped_seebeck_coefficient_microvolt_per_K": {"300 K": -294, "600 K": -171, "900 K": -124}, "undoped_seebeck_coefficient_with_scattering_by_density_of_states_microvolt_per_K": {"300 K": -348, "600 K": -182, "900 K": -141}, "undoped_seebeck_coefficient_by_axis_microvolt_per_K": {"a": {"300 K": -285, "600 K": -170, "900 K": -124}, "c": {"300 K": -314, "600 K": -175, "900 K": -123}}, "undoped_conductivity_over_relaxation_time_1e18_per_ohm_m_s": {"300 K": 0.01, "600 K": 0.31, "900 K": 1.3}, "undoped_conductivity_over_relaxation_time_by_axis_1e18_per_ohm_m_s": {"a": {"300 K": 0.01, "600 K": 0.31, "900 K": 1.3}, "c": {"300 K": 0.0097, "600 K": 0.3, "900 K": 1.3}}, "undoped_carriers_of_each_sign_per_cm3": {"300 K": 2.3e+16, "600 K": 1.1e+18, "900 K": 5.7e+18}, "fermi_level_above_the_conduction_band_bottom_eV": {"300 K": [0.03, 0.11, 0.3, null], "600 K": [-0.04, 0.07, 0.29, null], "900 K": [-0.03, 0.03, 0.26, null]}, "conductivity_mass_in_electron_masses": {"300 K": [0.095, 0.13, 0.19, null], "600 K": [0.13, 0.15, 0.19, null], "900 K": [0.16, 0.17, 0.2, null]}, "seebeck_mass_in_electron_masses": {"300 K": [0.15, 0.23, 0.32, null], "600 K": [0.23, 0.26, 0.33, null], "900 K": [0.28, 0.29, 0.36, null]}, "highest_power_factor_over_relaxation_time_1e10_W_per_m_K2_s": {"300 K": 3.7, "600 K": 13, "900 K": 28}, "doping_at_that_power_factor_per_cm3": {"300 K": 1e+19, "600 K": 3e+20, "900 K": 4e+20}, "seebeck_coefficient_at_that_power_factor_microvolt_per_K": {"300 K": -112, "600 K": -57, "900 K": -83}, "with_a_coefficient_of_at_least_100_microvolt_per_K": {"highest_power_factor_over_relaxation_time_1e10_W_per_m_K2_s": {"600 K": 11, "900 K": 25}, "doping_at_that_power_factor_per_cm3": {"600 K": 7e+19, "900 K": 2e+20}, "seebeck_coefficient_at_that_power_factor_microvolt_per_K": {"600 K": -105, "900 K": -101}}, "gap_of_these_bands_eV": 0.21}, "ground_state": {"method": "r²SCAN+rVV10", "program": "dft", "energy_above_hull_meV_per_atom": 27, "magnetic_order": "none"}, "notes_on_the_results": {"notes": ["The undoped crystal's own electrons and holes change the coefficient by 10 μV/K or more up to 10¹⁸ per cm³ at 600 K and up to 10¹⁹ at 900 K, and the second set's often at heavier doping and lower temperature too. Those values hang on the gap, and on giving electrons and holes the same relaxation time. r²SCAN usually makes a gap too narrow. HSE06 gives these bands a gap of 0.58 eV.", "The bands have a gap of 0.21 eV, against a gap of 0.38 eV without spin–orbit coupling.", "Within 0.3 eV of their bottom, the conduction bands have minima at Γ (one valley) and at the zone-boundary point k = (0.5, 0.5, 0) (2 valleys, 0.06 eV higher). Here k is in the reciprocal axes of the conventional cell. Valleys with a barrier of under 15 meV between them count as one.", "A null Seebeck coefficient at one doping is where the Fermi level would lie over 0.5 eV beyond the gap, which wasn't calculated.", "The highest power factor is sought among the dopings of 10¹⁷ to 10²¹ per cm³ that give the coefficient the carriers' own sign, and leave the Fermi level within 0.5 eV of the gap. At 600 and 900 K it is still rising at one of those limits. At 600 and 900 K its coefficient is under 100 μV/K in size, so the carriers' own conduction of heat would leave a poor thermoelectric.", "The remaining notes are on the crystal's structure and ground state.", "In r²SCAN+rVV10, a gap as narrow as this crystal's is often half the real one, or less."]}, "run_times": {"this_property": ["r²SCAN single point, 2 runs (8 atoms): 13 s (75 k-points) and 19 s (200 k-points) on 4 vCPUs (AMD EPYC).", "r²SCAN single point with band energies, 3 runs (8 atoms, 147 k-points): from 18 s (bands at 3 k-points) to 37 s (bands at 70 k-points) on 4 vCPUs (AMD EPYC), summing to 76 s.", "r²SCAN+SOC single point with band energies, 4 runs (8 atoms, 5×5×5 k-mesh): from 13 s (bands at 27 k-points) to 37 s (bands at 88 k-points) on 16 vCPUs (AMD EPYC), summing to 1.7 min.", "BoltzTraP2, band interpolation and Boltzmann transport (8 atoms, 12 bands, 185 irreducible k-points): 7 s on 4 vCPUs (AMD EPYC).", "BoltzTraP2, band interpolation and search for valleys (8 atoms, 12 bands, 185 irreducible k-points): 6 s on 4 vCPUs (AMD EPYC).", "Together these used 35 vCPU-minutes."]}}